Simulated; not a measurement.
{"formula": "AcRhTcO6", "space_group": "P312", "property": "magnetic ordering temperature, exchange couplings and magnons", "method": {"name": "r²SCAN fit to collinear orders' energies, with a classical Monte Carlo", "program": "The DFT code and UppASD 6.0.2", "known_error": "On insulators in our tests, it came within a quarter of the measured ordering temperature for 8 of 17, and was mostly too high."}, "notes": ["The couplings are from the energies of collinear orders, with the relaxed crystal held. 16 runs were made, in cells of up to 36 atoms. The k-meshes have 36 to 90 points.", "The magnons are from linear spin-wave theory without anisotropy.", "The Curie–Weiss temperature is much rougher than an ordering temperature, and can have the wrong sign where couplings compete.", "A coupling's neighbours are the number of such pairs that an atom of its first site has, on average.", "With the same couplings, quantum spins S would have mean-field and Curie–Weiss temperatures (S + 1)/S times as large as these classical ones.", "The values leave out spin–orbit coupling.", "The remaining notes are on the crystal's structure and ground state.", "r²SCAN can choose the wrong magnetic order, or give one to a crystal that really has none."], "caution": "Some of these results are doubtful; see the notes after them.", "values": {"neel_temperature_K": 42, "mean_field_temperature_K": 55, "curie_weiss_temperature_K": 31, "model_keeps_the_order": true, "magnon_bandwidth_meV": 37, "fastest_magnon_speed_km_per_s": 7.1, "slowest_magnon_speed_km_per_s": 4.9, "mean_spins_with_what_they_induce_μB": {"Tc": 1.0}, "chief_couplings": [{"pair": "Tc–Tc", "distance_Å": 5.21, "neighbours": 2, "spins": "opposed", "J_meV": -1.73}, {"pair": "Tc–Tc", "distance_Å": 5.27, "neighbours": 6, "spins": "parallel", "J_meV": 1.73}, {"pair": "Tc–Tc", "distance_Å": 7.42, "neighbours": 6, "spins": "opposed", "J_meV": 0.06}, {"pair": "Tc–Tc", "distance_Å": 9.13, "neighbours": 6, "spins": "parallel", "J_meV": 0.14}]}, "structure": {"cell": {"a": 5.273, "c": 5.214}, "sites": [["Rh", "1a", 0, 0, 0], ["Ac", "1d", "1/3", "2/3", 0.5], ["Tc", "1e", "2/3", "1/3", 0], ["O", "6l", 0.3428, 0.0546, 0.7938]], "relaxed_in": "r²SCAN", "starting_structure": "a calculated one from the Alexandria database"}, "ground_state": {"method": "r²SCAN", "program": "dft", "energy_above_hull_meV_per_atom": 43, "magnetic_order": "antiferromagnetic"}, "notes_on_the_results": {"notes": ["They are fitted to E = −Σ J e·e over pairs of unit vectors, so a positive J favours parallel spins. There are 5 couplings, out to 9.1 Å, which take in those of longer bonds. Of the couplings, 1 is too small to tell from none, and taken as none. The fit misses the energies by 0.12 meV per spin, where those energies span 11 meV per spin. So large a misfit could hide weak couplings that matter, so the results are rough.", "All of one atom's couplings add up to: Tc +14.3 meV. In such a sum each counts as positive where it favours this order. In the model, parallel spins lie 3.1 meV per spin above this order, with the structure held.", "In the model this order is stable against every small turn, so no spiral, canting or other order lies lower.", "The remaining notes are on the crystal's structure and ground state.", "Without a U, the gap in r²SCAN of a compound with moments on an open d shell can be several times too narrow."]}, "run_times": {"this_property": ["r²SCAN single point, 2 runs (18 atoms, 75 k-points, spin-polarised): 67 s to 1.9 min each on 4 vCPUs (Intel Xeon).", "r²SCAN single point, 14 runs (spin-polarised): from 20 s (18 atoms, 90 k-points) to 2.7 min (36 atoms, 36 k-points) on 16 vCPUs, summing to 17 min.", "UppASD, classical Heisenberg Monte Carlo temperature scan with the model's ground state and spin waves (2 spins and 20 couplings per cell, supercells of some thousands of spins): 21 s on 16 vCPUs (AMD EPYC).", "Together these used 4.8 vCPU-hours."]}}